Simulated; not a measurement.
{"formula": "Sr6AsP2N", "space_group": "P2_1/c", "property": "band gap under pressure", "method": {"name": "r²SCAN+rVV10, from cells of slightly less and more volume with the shape and atoms relaxed, at 0 K", "program": "dft", "known_error": "In our tests of r²SCAN on nine mostly stiff crystals without moments, the gap's dE/d ln V was on average 1.0 eV from the measured one and its dE/dP 7 meV per GPa, though a soft crystal's error per GPa can be many times that."}, "notes": ["The remaining notes are on the crystal's structure and ground state.", "The gap in r²SCAN+rVV10 is typically 20 to 30% too narrow, by our tests."], "structure": {"cell": {"a": 7.272, "b": 7.76, "c": 12.716, "beta": 124.73}, "sites": [["Sr", "4e", 0.138, 0.0638, 0.269], ["Sr", "4e", 0.2705, 0.6736, 0.0619], ["Sr", "4e", 0.4021, 0.2073, 0.0714], ["As", "2a", 0, 0, 0], ["P", "4e", 0.2716, 0.0737, 0.7481], ["N", "2d", 0.5, 0, 0.5]], "relaxed_in": "r²SCAN+rVV10", "starting_structure": "a calculated one from the Alexandria database"}, "values": {"gap_slope_with_pressure_meV_per_GPa": 32.4, "gap_slope_with_log_volume_eV": -1.39, "least_direct_gap_slope_with_log_volume_eV": -1.78, "hydrostatic_bulk_modulus_GPa": 42.9}, "ground_state": {"method": "r²SCAN+rVV10", "program": "dft", "energy_above_hull_meV_per_atom": 73, "band_gap_eV": 1.15, "magnetic_order": "none"}, "notes_on_the_results": {"notes": ["With 2% less and more volume (steps of 0.02 in ln V), and the shape and atoms relaxed, the pressure changes by +0.89 and −0.82 GPa, which is a bulk modulus of 42.9 GPa. Each 1% of volume changes a by 0.33%, b by 0.20% and c by 0.37%, and the angles too.", "The r²SCAN+rVV10 gap changes by +26 meV when squeezed and by −30 meV when stretched, so dE/d ln V is −1.39 eV and dE/dP is 32.4 meV per GPa.", "The least direct gap changes by +34 meV when squeezed and by −37 meV when stretched, so its dE/d ln V is −1.78 eV and its dE/dP is 41.5 meV per GPa."]}, "run_times": {"this_property": ["r²SCAN+rVV10 relaxation in a fixed cell, 9 runs (20 atoms, 72 k-points): from 14 s (1 step) to 39 s (4 steps) on 16 vCPUs (AMD EPYC), summing to 3.9 min.", "r²SCAN+rVV10 single point with band energies, 3 runs (20 atoms, 24 k-points, bands at 39 k-points): 13 to 14 s each on 16 vCPUs (AMD EPYC), summing to 40 s.", "Together these used 73 vCPU-minutes."]}}